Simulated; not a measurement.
{"formula": "RbOH·H2O", "space_group": "Cmc2_1", "property": "point defect", "of": {"defect": "interstitial H"}, "method": {"name": "HSE06 supercell at one k-point, with the atoms held where r²SCAN left them after a search in PBEsol, and corrected for its size", "program": "VASP 6.6.1, with our DFT code for the band gap and the permittivities, and pydefect 0.10.1 for the correction", "known_error": "Hydrogen's levels were 0.09 eV from measured ones on average in eight semiconductors, though in wide gaps it came out deep where a shallow state is also seen."}, "notes": ["Charges from +1 to −1 were calculated, in a supercell of 72 atoms whose images lie 10.3 Å apart. There, at one mean-value k-point, away from Γ, VASP relaxed twelve defect structures with PBEsol, and then, with r²SCAN, the best at each charge that the defect held. A relaxation stops, often at its first step in the second functional, once it is predicted to gain under 4 meV more in the first or 8 meV in the second, and that gain is counted. One that runs out of steps may have up to 50 meV left. The size correction (after Kumagai and Oba) uses a static permittivity of 5.1 to 8.0 by axis.", "Only its likeliest places were calculated, so a lower one may have been missed. Only the nearest neighbours are listed, so longer bonds may be left out.", "The remaining notes are on the crystal's structure and ground state.", "The gap in r²SCAN is typically 20 to 30% too narrow, by our tests."], "caution": "Some of these results are doubtful; see the notes after them.", "values": {"host_band_gap_eV": 6.14, "stable_charges": [1, -1], "transition_levels": [{"charges": "+1/-1", "above_valence_band_eV": 4.29, "below_conduction_band_eV": 1.85}]}, "structure": {"cell": {"a": 4.225, "b": 10.909, "c": 5.973}, "sites": [["Rb", "4a", 0, 0.1526, 0], ["O", "4a", 0, 0.1592, 0.4905], ["O", "4a", 0, 0.4666, 0.1015], ["H", "4a", 0, 0.4892, 0.2582], ["H", "8b", 0.1914, 0.1088, 0.5355]], "relaxed_in": "r²SCAN", "starting_structure": "a calculated one from the Materials Project"}, "ground_state": {"method": "r²SCAN", "program": "our DFT code", "energy_above_hull_meV_per_atom": 0, "magnetic_order": "none"}, "notes_on_the_results": {"notes": ["VASP then ran HSE06 on four of the defect's structures and on the perfect cell, with the atoms held. Those are the states that were stable in r²SCAN or might become so, and the hybrid hasn't tested any other charge. The valence-band top is the perfect cell's highest level, moved by r²SCAN's step from its k-point to the true top, and the gap of 6.1 eV is HSE06's by our DFT code.", "As the Fermi level rises through the gap, the defect's charge goes from +1 to −1. (+1/−1) lies 4.29 eV above the valence-band top and 1.85 eV below the conduction-band bottom. It takes more than one electron at once (negative U), and there the charge 0 lies 1.48 eV higher.", "Counting from the valence-band top, the study from r²SCAN's energies, in the same gap, has (+1/−1) at 4.09 eV.", "At a charge of +1, it has 1 O at 0.96 Å, and 2 H atoms have moved 0.8 Å away from it. At a charge of −1, it has 1 H at 0.77 Å, and one O atom has moved 1.6 Å away from it.", "HSE06 often makes so wide a gap too narrow, by a few tenths of an eV or, in the widest, by over 2 eV, so levels may lie further from one edge or both than is given, and one just inside the true gap may be missed.", "Another form of this crystal is 1 meV per atom lower, so this one may be unstable to a distortion that this supercell can't hold."]}, "run_times": {"this_property": ["Our DFT code, r²SCAN single point (12 atoms, 80 k-points): 7 s on 4 vCPUs (Intel Xeon).", "Our DFT code, HSE06 single point with band energies (12 atoms, 48 k-points, bands at 1 k-point): 20 s on 16 vCPUs (Intel Xeon).", "Our DFT code, r²SCAN single point with band energies (12 atoms, 144 k-points, bands at 4 k-points): 13 s on 4 vCPUs (Intel Xeon).", "Our DFT code, r²SCAN DFPT Γ-point phonons, permittivity and Born charges with their ground state (12 atoms, 80 k-points, further k-points of its own for the field's response): 17 s on 16 vCPUs (AMD EPYC).", "pydefect, finite-size charge corrections, 22 runs: 2 to 4 s each on 4 vCPUs, summing to 56 s.", "Its runs, timed or not, include those on the perfect crystal, and the semilocal search for the defect's structures."]}}